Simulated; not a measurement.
{"formula": "Sm2ThS5", "space_group": "Pnma", "property": "effective masses", "method": {"name": "r²SCAN without spin–orbit coupling or phonons, as the bare bands' conductivity masses, averaged over each edge's carriers at 300 K", "program": "Our DFT code and BoltzTraP2 26.3.1", "known_error": "We have no test on the bands of thorium, whose masses depend strongly on the functional."}, "notes": ["A carrier's mass is the harmonic mean over directions.", "The distance to the next band is the least at one k-point, among the states within 0.1 eV of the edge.", "Real 4f levels, which are left out, can lie within the gap, and then take the place of a band edge.", "Spin–orbit coupling splits a degenerate valence top, and can make the holes' density-of-states mass lighter.", "In reality an actinide's 5f bands are much changed by spin–orbit coupling and by correlation, which are left out, so the figures for any edge that is made of them are only a rough guide.", "The remaining notes are on the crystal's structure and ground state.", "Sm is calculated as trivalent, with its 4f electrons held in the core, so their moment and levels are left out. Its PAW file is pslibrary's, regenerated with an added f projector that was set by agreement with VASP.", "Sm's empty 4f level may really lie below the conduction band, and narrow the gap.", "The gap in r²SCAN is typically 20 to 30% too narrow, by our tests.", "The ground state's values with spin–orbit coupling are our DFT code's without it, plus the changes that VASP finds in r²SCAN, since our DFT code can't add it with our PAW files that hold 4f electrons in the core."], "values": {"electron_mass_mₑ": 0.75, "electron_masses_by_direction_mₑ": {"along b": 0.56, "along a": 0.72, "along c": 1.2}, "electron_density_of_states_mass_mₑ": 0.75, "effective_density_of_conduction_states_at_300_K_per_cm3": 1.6e+19, "conduction_bottom_at": "Γ", "distance_to_the_next_conduction_band_eV": 0.36, "hole_mass_mₑ": 1.0, "hole_masses_by_direction_mₑ": {"along a": 0.81, "along c": 0.86, "along b": 1.9}, "hole_density_of_states_mass_mₑ": 2.2, "effective_density_of_valence_states_at_300_K_per_cm3": 8.3e+19, "valence_top_at": "Γ", "distance_to_the_next_valence_band_eV": 0.0}, "structure": {"cell": {"a": 12.027, "b": 8.163, "c": 7.53}, "sites": [["Sm", "8d", 0.1791, 0.0013, 0.0139], ["Th", "4c", 0.4911, 0.25, 0.0777], ["S", "4c", 0.2179, 0.25, 0.2958], ["S", "4c", 0.3145, 0.25, 0.8246], ["S", "4c", 0.4993, 0.25, 0.4613], ["S", "8d", 0.1034, 0.0435, 0.6603]], "relaxed_in": "r²SCAN", "starting_structure": "a calculated one from the Materials Project"}, "ground_state": {"method": "r²SCAN", "program": "our DFT code", "energy_above_hull_meV_per_atom": 9, "magnetic_order_without_4f_moments": "none"}, "notes_on_the_results": {"notes": ["Two bands meet at the valence top."]}, "run_times": {"this_property": ["Our DFT code, r²SCAN single point with band energies, 6 runs (32 atoms, 18 k-points): from 19 s (bands at 24 k-points) to 1.8 min (bands at 320 k-points) on 16 vCPUs (AMD EPYC), summing to 6.9 min.", "BoltzTraP2, band interpolation and Boltzmann transport (32 atoms, 8 bands, 568 irreducible k-points): 11 s on 4 vCPUs (AMD EPYC).", "Together these used 1.9 vCPU-hours."]}}